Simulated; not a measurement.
{"formula": "Sr2AuSb", "space_group": "Fm-3m", "property": "Seebeck coefficient against doping and temperature", "of": {"carriers": "electrons"}, "method": {"name": "Boltzmann equation at a constant relaxation time, on r²SCAN's bands with spin–orbit coupling and without rVV10", "program": "The DFT code and BoltzTraP2 26.3.1", "known_error": "In our tests on 18 doped crystals with gaps under 1 eV in r²SCAN, it missed 76 measured coefficients by 24 μV/K in the median, and nine in ten by under 100."}, "notes": ["BoltzTraP2 interpolated the bands from 303 k-points that symmetry leaves distinct, and misses further points near the edges by about 1 meV.", "Each mass is that of one parabolic band with as many electrons and the same conductivity or Seebeck coefficient. Those are of the electrons alone, and count the undoped crystal's own among them.", "While one sign of carrier conducts, the coefficient depends on how the relaxation time changes with energy, and not on its length. The second set of values has scattering in proportion to the density of states, which in doped crystals missed measurements by more, nearly always falling short, and sometimes had the wrong sign.", "Doping only moves the Fermi level in the static crystal's bands, which is crude at 10²¹ per cm³. Phonon drag and polarons are left out, and whether the crystal can be so doped or so heated isn't calculated.", "The remaining notes are on the crystal's structure and ground state.", "Without spin–orbit coupling, a narrow gap in r²SCAN+rVV10 of a compound of Sb, Te, Hg or Tl can be too wide as well as too narrow.", "With spin–orbit coupling a gap in r²SCAN+rVV10 is usually too narrow, so it needn't be nearer the real one than the gap without."], "caution": "Some of these results are doubtful; see the notes after them.", "values": {"net_doping_per_cm3": [1e+18, 1e+19, 1e+20, 1e+21], "seebeck_coefficient_microvolt_per_K": {"300 K": [-468, -283, -162, -79], "600 K": [-626, -454, -274, -128], "900 K": [-59, -448, -336, -160]}, "seebeck_coefficient_with_scattering_by_density_of_states_microvolt_per_K": {"300 K": [-358, -170, -41, -8], "600 K": [-472, -301, -130, -52], "900 K": [86, -293, -208, -89]}, "conductivity_over_relaxation_time_1e18_per_ohm_m_s": {"300 K": [0.13, 1.2, 11, 87], "600 K": [0.1, 0.99, 9.5, 78], "900 K": [0.45, 0.92, 8.0, 70]}, "undoped_seebeck_coefficient_microvolt_per_K": {"600 K": 67, "900 K": 52}, "undoped_seebeck_coefficient_with_scattering_by_density_of_states_microvolt_per_K": {"600 K": 142, "900 K": 165}, "undoped_conductivity_over_relaxation_time_1e18_per_ohm_m_s": {"600 K": 0.024, "900 K": 0.45}, "undoped_carriers_of_each_sign_per_cm3": {"600 K": 1.1e+17, "900 K": 2.4e+18}, "fermi_level_above_the_conduction_band_bottom_eV": {"300 K": [-0.07, 0.0, 0.08, 0.22], "600 K": [-0.22, -0.1, 0.03, 0.19], "900 K": [-0.33, -0.23, -0.05, 0.16]}, "conductivity_mass_in_electron_masses": {"300 K": [0.22, 0.23, 0.26, 0.33], "600 K": [0.28, 0.28, 0.3, 0.36], "900 K": [0.34, 0.34, 0.35, 0.41]}, "seebeck_mass_in_electron_masses": {"300 K": [0.82, 0.89, 1.5, 2.7], "600 K": [1.7, 1.7, 1.9, 2.5], "900 K": [2.0, 2.1, 2.1, 2.2]}, "highest_power_factor_over_relaxation_time_1e10_W_per_m_K2_s": {"300 K": 54, "600 K": 130, "900 K": 180}, "doping_at_that_power_factor_per_cm3": {"300 K": 1e+21, "600 K": 8e+20, "900 K": 9e+20}, "seebeck_coefficient_at_that_power_factor_microvolt_per_K": {"300 K": -79, "600 K": -140, "900 K": -166}, "with_a_coefficient_of_at_least_100_microvolt_per_K": {"highest_power_factor_over_relaxation_time_1e10_W_per_m_K2_s": {"300 K": 47}, "doping_at_that_power_factor_per_cm3": {"300 K": 5e+20}, "seebeck_coefficient_at_that_power_factor_microvolt_per_K": {"300 K": -101}}, "gap_of_these_bands_eV": 0.67}, "structure": {"cell": {"a": 7.834}, "sites": [["Sr", "8c", 0.25, 0.25, 0.25], ["Au", "4a", 0, 0, 0], ["Sb", "4b", 0.5, 0.5, 0.5]], "relaxed_in": "r²SCAN+rVV10", "starting_structure": "a calculated one from the Materials Project"}, "ground_state": {"method": "r²SCAN+rVV10", "program": "dft", "energy_above_hull_meV_per_atom": 16, "magnetic_order": "none"}, "notes_on_the_results": {"notes": ["The undoped crystal's own electrons and holes change the coefficient by 10 μV/K or more up to 10¹⁸ per cm³ at 600 K and up to 10¹⁹ at 900 K, and the second set's often at heavier doping and lower temperature too. Those values hang on the gap, and on giving electrons and holes the same relaxation time. r²SCAN usually makes a gap too narrow. HSE06 gives these bands a gap of 0.70 eV.", "The bands have a gap of 0.67 eV, against a gap of 0.82 eV without spin–orbit coupling.", "Within 0.3 eV of their bottom, the conduction bands have minima at L (4 valleys) and at a point near k = (0.41, 0.01, 0.01) (6 valleys, 0.09 eV higher). Here k is in the reciprocal axes of the conventional cell. Valleys with a barrier of under 15 meV between them count as one.", "The undoped values hang on the gap, and the coefficient above all on the assumption that electrons and holes have the same relaxation time. At 300 K the gap is too wide for the sums to give them.", "The highest power factor is sought among the dopings of 10¹⁷ to 10²¹ per cm³ that give the coefficient the carriers' own sign, and leave the Fermi level within 0.5 eV of the gap. At 300 K it is still rising at one of those limits. At 300 K its coefficient is under 100 μV/K in size, so the carriers' own conduction of heat would leave a poor thermoelectric."]}, "run_times": {"this_property": ["r²SCAN single point, 2 runs (4 atoms): 5 s (4×4×4 k-mesh) and 6 s (7×7×7 k-mesh) on 4 vCPUs (AMD EPYC).", "r²SCAN single point with band energies, 5 runs (4 atoms, 6×6×6 k-mesh): from 7 s (bands at 19 k-points) to 8 s (bands at 49 k-points) on 4 vCPUs (AMD EPYC), summing to 39 s.", "r²SCAN+SOC single point with band energies (4 atoms, 6×6×6 k-mesh, bands at 20 k-points): 13 s on 4 vCPUs (Intel Xeon).", "r²SCAN+SOC single point with band energies, 3 runs (4 atoms, 6×6×6 k-mesh): from 8 s (bands at 119 k-points) to 27 s (bands at 76 k-points) on 16 vCPUs, summing to 43 s.", "BoltzTraP2, band interpolation and Boltzmann transport (4 atoms, 5 bands, 303 irreducible k-points): 11 s on 4 vCPUs (AMD EPYC).", "BoltzTraP2, band interpolation and search for valleys (4 atoms, 5 bands, 303 irreducible k-points): 10 s on 4 vCPUs (AMD EPYC).", "Together these used 17 vCPU-minutes."]}}